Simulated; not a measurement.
{"formula": "Ca2Rh4PdAs3", "space_group": "P-4m2", "property": "optical response and colour of a metal", "method": {"name": "r²SCAN", "program": "dft", "known_error": "In our tests on 21 metals, its reflectance near 633 nm missed the measured one by 4 percentage points in the median, but by 19 to 28 in copper, TiN and AuAl₂, and in an earlier test by 38 in VN."}, "notes": ["The spectrum is that of independent particles, without local fields or spin–orbit coupling. The free electrons' damping isn't calculated, but taken as 0.1 eV. The transitions between bands are smeared by 0.1 eV, and their lifetimes, which would smooth peaks and dips, are left out.", "A reflectance is a flat surface's at normal incidence, and the colour is that of its mirror reflection in daylight. They and ε are means over polarisations. The film is free-standing and has that mean ε, and the sunlight is AM1.5G. The sphere is far smaller than the wavelength, and a value for a range is a mean over photon energy.", "The lowest plasmon is taken as the first energy at which ε₁ rises through zero with an ε₂ under 2, or under 5 if that zero is sharp. The strongest peak of energy loss can lie far higher. Over 8 eV ε₁ often grazes zero, so the plasmon can be many eV wide, and another zero could have counted. Its energy hasn't been tested against measurement."], "values": {"unscreened_plasma_energy_of_free_electrons_eV": 3.06, "least_unscreened_plasma_energy_over_polarisations_eV": 2.41, "polarisation_of_plasmon_and_onset": "across c", "lowest_plasmon_eV": 14.47, "interband_onset_eV": null, "reflectance_percent": {"450 nm": 48, "550 nm": 50, "633 nm": 57, "650 nm": 58}, "permittivity_at_633_nm": {"ε1": -6.1, "ε2": 16}, "interband_ε2": {"0.5 eV": 46, "0.75 eV": 37, "1 eV": 34, "1.25 eV": 27, "1.5 eV": 27, "2 eV": 15, "3 eV": 11, "5 eV": 5.9}, "plasmonic_quality_−ε1/ε2_at_633_nm": 0.38, "colour_CIELAB": {"L*": 77, "a*": 2, "b*": 3, "C*": 4}, "sunlight_absorbed_by_an_opaque_piece_percent": 43, "daylight_through_a_10_nm_film_percent": 31, "width_of_hyperbolic_range_eV": 0.0, "absorption_of_a_small_sphere_in_water_um2_per_um3": {"400 to 700 nm": 19, "700 to 1350 nm": 5.4}, "mean_interband_ε2_from_800_to_2500_nm": 33}, "structure": {"cell": {"a": 4.155, "c": 10.306}, "sites": [["Ca", "2g", 0, 0.5, 0.2576], ["Rh", "1a", 0, 0, 0], ["Rh", "1b", 0.5, 0.5, 0], ["Rh", "2g", 0, 0.5, 0.6419], ["Pd", "1c", 0.5, 0.5, 0.5], ["As", "1d", 0, 0, 0.5], ["As", "2g", 0, 0.5, 0.8681]], "relaxed_in": "r²SCAN", "starting_structure": "a calculated one from the Alexandria database"}, "ground_state": {"method": "r²SCAN", "program": "dft", "energy_above_hull_meV_per_atom": 90, "magnetic_order": "none"}, "notes_on_the_results": {"notes": ["The free electrons' plasma energy is 3.06 eV (3.3 across c and 2.4 along c). The plasmon is given for light polarised across c, where the crystal conducts best. That polarisation's ε₁ first rises through zero at 1.16 eV, but with an ε₂ of 19 that is too damped to count as a plasmon. The lowest zero that is sharp, or has little loss, is the plasmon at 14.47 eV.", "For light polarised across c, the ε₂ of the transitions between bands is already over 1 at 0.3 eV, the lowest energy that is looked at, so no onset is given. A clear window, in which it stays under 1 just above the plasmon, is looked for only where the plasmon lies under 5 eV.", "At 633 nm, by axis, ε is −0.92 + 14i across c and −16 + 20i along c. Depending on the polarisation, it reflects 49% across c and 72% along c, a contrast of 23 points.", "The absorption of a small sphere of it in water has no strong, clear peak between 0.5 and 5 eV, but rises to 59 μm² per μm³ by 5 eV. The sphere's plasmon needs ε₁ near −3.5 and a small ε₂.", "From 2.07 eV to 3.51 eV, ε₁ is negative for one polarisation and positive for another, and that is the widest of several such stretches. But to count as hyperbolic it has to be larger in size than ε₂ in both, and no such range is 0.05 eV wide. Within that stretch it comes nearest at 2.84 eV, where ε is 1.9 + 12i across c and −5.6 + 8.3i along c."]}, "run_times": {"this_property": ["r²SCAN single point with independent-particle optics (10 atoms, 384 k-points, 192-point k-mesh for the optics, 167 bands, k·p interpolation between the k-points): 3.8 min on 4 vCPUs (Intel Xeon)."]}}